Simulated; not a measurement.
{"film": "amorphous Y₂Si₂O₇", "guest": "La", "method": "Plane-wave PAW DFT in our DFT code, at Γ, in fixed periodic cells with one added atom of the guest. Many starts were proposed by a learned potential, and r²SCAN found every structure here, with a cutoff of 330 eV, coarse grids and a held total spin. Energies are single points at those structures, with a free spin and the program's search for lower electronic states, in r²SCAN, r²SCAN+rVV10 and PBEsol at 570 eV, and in HSE06 and DD-PBE0 at 510 eV. (The cutoffs are smooth, and the program's warnings quote their upper ends, 10% higher.) Another method may prefer another site, spin or path than r²SCAN's. DD-PBE0 is PBE0 with 1/ε∞ of exact exchange, here 0.32. A full shell with a wide gap was tested for a magnetic state only in r²SCAN. There is no spin–orbit coupling, and no thermal or zero-point term. A cell's highest filled and lowest empty Kohn–Sham levels are given where they lie at the guest, shifted for its images, which can put them outside the gap.", "cells": "The film is modelled by 5 periodic cells, with no surface, which were chosen from 8 for a low energy and a wide gap. They were quenched from the melt, with springs to keep hot anions from pairing: 5 by the learned potential NEP89, under 1 GPa, at a median of about 9 K/ps. The learned potential PET-MAD-S 1.6 then annealed each briefly and kept whichever of 210 or more local disturbances lowered it, and r²SCAN+rVV10 relaxed it to zero stress. This record uses 2 of them.", "check_against_measurements": "We found no measured energy of solution or charge level to check these against. Ten ions' bonds in silica, two silicate glasses and As₂Se₃ were a mean of 3.7% from those in X-ray absorption, and mostly too long, which missed our mark of 3%. The measured ions have compensating charges nearby, which these lack, and six are in a glass of another composition.", "known_errors": "Cells scatter by a median 0.14 eV, and in 10 trials another seed's first search moved the stablest energy by a mean of 0.15 eV (each about 6% of a typical one), and at worst by 0.65 eV. In cells four times as large, 9 energies at charge +1 moved by a mean of 0.02 eV (about 1%), 16 at +2 by 0.10 eV (2%), and 10 at higher charges by 0.25 eV (5%), and at worst by 0.53 eV. About a tenth of charged sites have a potential that is centred away from the guest, and can be further off. VASP's r²SCAN, at the same structures, differed from 21 energies of solution by a mean of 0.04 eV (1.5%). A search twice as hard found a site over 0.1 eV lower for 16 of 81 charges, and ended that much higher for 3. Real films have rarer and deeper sites, and other defects, than a few small cells do, and their density may differ.", "film_alone": {"atoms_in_a_cell": {"O": 70, "Si": 20, "Y": 20}, "density_g_per_cm3": 4.04, "r²SCAN_permittivity_at_Γ_as_a_median_of_three_cells": {"static": 10.99, "optical": 3.09}, "gap_at_Γ_eV": {"r²SCAN": 4.9, "r²SCAN+rVV10": 4.79, "PBEsol": 4.26, "HSE06": 6.02, "DD-PBE0": 7.46}}, "definitions": "An energy of solution is that of moving one atom from its own crystal (fcc La, relaxed in each semilocal method on a dense mesh), or from the vacuum, to the lowest site found in a cell. Any electrons go to or from the middle of that method's gap. A real contact sets another Fermi level, and each eV higher adds the charge × 1 eV, so a negative energy needn't mean that the metal dissolves. A charge is the whole cell's, and needn't be the guest's oxidation state. Its images are corrected by Kumagai and Oba's scheme. Charges from 0 to +3 were tried. A learned potential relaxed over 100 starts in a cell, in its voids and its bonds, and at each charge r²SCAN relaxed the lowest few and some others. In cell 1 r²SCAN also started from low sites found there for Mo. In cell 2 r²SCAN also started from low sites found there for Mo. The guest replaces no atom, so a slow reaction with the film could end lower. A charge has values only if r²SCAN leaves no loose electron, hole or spin in the film in at least half of the cells, though the film's own bonds may take up or give a pair of electrons. A level under 0 or over the gap lies in a band. Two of the film's atoms count as bonded up to 0.33 Å over their covalent radii's sum, unless both are Si, Ge, B or P and they share two or more N, O or C neighbours. A bond is listed as broken or made only if their distance also changes by over 0.5 Å, and a metal's contacts with metals, Si or Ge aren't listed.", "stablest_charge_at_mid-gap": {"r²SCAN": "+3", "r²SCAN+rVV10": "+3", "PBEsol": "+3", "HSE06": "+3", "DD-PBE0": "+3"}, "its_mean_energy_of_solution_eV": {"from_its_crystal": {"r²SCAN": -4.22, "r²SCAN+rVV10": -4.62, "PBEsol": -4.01}, "from_the_free_atom": {"r²SCAN": -8.15, "r²SCAN+rVV10": -8.84, "PBEsol": -8.75, "HSE06": -8.67, "DD-PBE0": -9.15}}, "references'_moments_μB": {"the_free_atom": {"r²SCAN": 3.0, "r²SCAN+rVV10": 3.0, "PBEsol": 1.0, "HSE06": 1.0, "DD-PBE0": 1.0}}, "mean_charge_levels_over_the_valence_edge_eV": {"r²SCAN": {"+3/+1": 3.29}, "r²SCAN+rVV10": {"+3/+1": 3.27}, "PBEsol": {"+3/+1": 2.86}, "HSE06": {"+3/+1": 4.11}, "DD-PBE0": {"+3/+1": 4.98}}, "methods_agree_on": {"the_stablest_charge": true, "the_sign_from_its_crystal": true, "the_sign_from_the_free_atom": true}, "by_charge": {"+1": {"mean_from_its_crystal_eV": {"r²SCAN": -2.54, "r²SCAN+rVV10": -2.87, "PBEsol": -2.55}, "mean_from_the_free_atom_eV": {"r²SCAN": -6.46, "r²SCAN+rVV10": -7.08, "PBEsol": -7.29, "HSE06": -6.47, "DD-PBE0": -6.64}, "r²SCAN_lowest_sites": {"cell 1": {"from_its_crystal_eV": -2.68, "charge_correction_in_that_eV": 0.21, "film's_bonds_changed": {"broken": {"Y–O": 8, "Si–O": 1}, "made": {"Y–O": 9, "Si–Si": 1}}, "neighbours_Å": "O 2.33, O 2.44, O 2.47, O 2.50, O 2.66, O 2.81, O 2.82, O 2.91, O 3.13", "cell's_moment_μB": 0, "atoms_within_3.6_Å_of_the_guest_xyz": "O -1.77 -0.74 -1.33; O 1.68 1.77 0.14; O 0.49 0.95 2.23; O 1.54 -0.54 -1.89; O -1.45 2.09 -0.78; O -1.68 -1.43 1.73; O 0.78 -2.45 1.16; O -2.56 0.89 1.04; O 0.42 1.81 -2.52; Si 1.49 2.16 1.73; O 3.15 -1.11 0.75; Si -1.09 2.25 -2.34; Si -2.58 -0.13 2.28"}, "cell 2": {"from_its_crystal_eV": -2.39, "charge_correction_in_that_eV": 0.15, "film's_bonds_changed": {"broken": {"Y–O": 11, "Si–O": 2}, "made": {"Y–O": 13, "Si–O": 1}}, "neighbours_Å": "O 2.28, O 2.44, O 2.46, O 2.50, O 2.52, O 2.61, O 2.67, O 2.95", "guest's_Bader_charge_e": 2.2, "cell's_moment_μB": 0, "atoms_within_3.6_Å_of_the_guest_xyz": "O 0.80 0.66 2.03; O -1.74 -0.73 1.55; O -0.05 1.17 -2.17; O 1.19 -1.73 1.36; O -1.61 -1.46 -1.28; O 0.93 -1.85 -1.58; O -1.32 2.31 -0.19; O 1.21 2.64 -0.48; Si -0.14 2.60 -1.38; Si -0.48 -2.66 -1.38; Si 1.68 -0.66 2.56; O -0.36 -3.44 0.04; O -3.50 0.75 -0.13; Y -0.92 -2.62 2.27"}}}, "+2": {"mean_from_its_crystal_eV": {"r²SCAN": -2.66, "r²SCAN+rVV10": -3.05, "PBEsol": -2.47}, "mean_from_the_free_atom_eV": {"r²SCAN": -6.59, "r²SCAN+rVV10": -7.27, "PBEsol": -7.22, "HSE06": -6.72, "DD-PBE0": -7.06}, "r²SCAN_lowest_sites": {"cell 1": {"from_its_crystal_eV": -3.22, "charge_correction_in_that_eV": 0.7, "film's_bonds_changed": {"broken": {"Y–O": 8}, "made": {"Y–O": 6}}, "neighbours_Å": "O 2.23, O 2.43, O 2.52, O 2.64, O 2.65, O 2.67, O 2.76, O 2.92, O 3.31", "guest's_Bader_charge_e": 2.24, "cell's_moment_μB": 1.0, "guest's_Hirshfeld_moment_μB": 0.01, "atoms_within_3.6_Å_of_the_guest_xyz": "O -1.61 -0.52 -1.46; O 1.50 -0.44 -1.86; O 0.73 1.16 2.11; O 2.11 1.59 -0.04; O -0.98 2.38 -0.63; O 0.87 -2.27 1.09; O -1.64 -1.23 1.85; O -2.66 0.90 0.80; Si 1.88 2.08 1.48; O -1.36 -3.02 -0.07; Si -2.56 0.13 2.23; O 0.65 2.14 -2.62; Si -0.84 2.56 -2.22; O 3.31 -1.02 0.79"}, "cell 2": {"from_its_crystal_eV": -2.1, "charge_correction_in_that_eV": 0.66, "film's_bonds_changed": {"broken": {"Si–O": 1, "Y–O": 5}, "made": {"Y–O": 5, "Si–O": 1}}, "neighbours_Å": "O 2.39, O 2.42, O 2.42, O 2.56, O 2.61, O 2.76, O 2.90, O 3.00, O 3.33", "guest's_Bader_charge_e": 2.04, "cell's_moment_μB": 1.0, "guest's_Hirshfeld_moment_μB": 0.28, "atoms_within_3.6_Å_of_the_guest_xyz": "O -1.23 -1.86 0.85; O -0.99 1.17 1.87; O 2.41 0.01 -0.22; O -0.97 -0.83 -2.22; O -1.12 2.00 -1.25; O 1.39 2.15 -1.03; O -2.89 -0.02 -0.17; O 1.63 -2.29 1.05; Si -2.75 -1.57 0.31; Si 2.71 1.20 -1.25; Y 1.10 1.76 2.52; O 1.42 -0.50 2.97; Si 0.18 2.78 -1.95; O 1.32 -1.98 -2.47"}}}, "+3": {"mean_from_its_crystal_eV": {"r²SCAN": -4.22, "r²SCAN+rVV10": -4.62, "PBEsol": -4.01}, "mean_from_the_free_atom_eV": {"r²SCAN": -8.15, "r²SCAN+rVV10": -8.84, "PBEsol": -8.75, "HSE06": -8.67, "DD-PBE0": -9.15}, "r²SCAN_lowest_sites": {"cell 1": {"from_its_crystal_eV": -4.28, "charge_correction_in_that_eV": 1.52, "film's_bonds_changed": {"broken": {"Y–O": 13}, "made": {"Y–O": 12}}, "neighbours_Å": "O 2.34, O 2.44, O 2.55, O 2.60, O 2.67, O 2.72, O 2.79, O 2.80, O 3.07", "guest's_Bader_charge_e": 2.28, "cell's_moment_μB": 0, "atoms_within_3.6_Å_of_the_guest_xyz": "O -1.65 -0.37 -1.61; O 1.61 -0.39 -1.80; O 0.84 1.20 2.09; O -2.09 0.95 1.23; O -1.10 2.31 -0.77; O -1.16 -2.46 -0.01; O 0.97 -2.22 1.38; O 2.29 1.61 0.00; O -1.50 -1.30 2.34; Si 2.02 2.12 1.50; Si -2.26 0.17 2.64; Si -1.95 -2.58 1.40; O 0.83 2.31 -2.57"}, "cell 2": {"from_its_crystal_eV": -4.16, "charge_correction_in_that_eV": 0.91, "film's_bonds_changed": {"broken": {"Y–O": 16, "Si–O": 1}, "made": {"Y–O": 17, "Si–O": 1}}, "neighbours_Å": "O 2.35, O 2.44, O 2.48, O 2.53, O 2.54, O 2.55, O 2.59", "guest's_Bader_charge_e": 2.3, "cell's_moment_μB": 0, "atoms_within_3.6_Å_of_the_guest_xyz": "O 0.63 2.09 0.85; O 0.83 -2.15 0.79; O 2.10 -0.14 -1.30; O -0.35 -0.16 2.50; O -1.76 -1.64 0.83; O -0.25 -1.23 -2.22; O -1.95 0.60 -1.59; Si -1.38 -0.28 -2.91"}}}}, "charges_with_no_value": {"0": "In r²SCAN an electron lies in the film, away from the guest, in most or all of the cells."}, "doubts": ["Some of these results are doubtful; see the notes after them."], "notes_on_the_results": {"doubts": ["At charge +2 in cell 1, in r²SCAN, r²SCAN+rVV10, PBEsol, HSE06 and DD-PBE0, an electron lies in the film, away from the guest."]}, "run_times": ["the guest's starting places, by geometry alone, 2 runs: 23 to 29 s each on 4 vCPUs (Intel Xeon).", "relaxations with a learned potential, and not DFT, 16 runs (111 atoms): 6 to 48 s each on one shared H100.", "relaxations at each charge, in r²SCAN at the searches' cutoff, in our DFT code, 2 runs (111 atoms): 77 to 91 s each on one H100.", "relaxations at each charge, in r²SCAN at the searches' cutoff, in our DFT code, 8 runs (111 atoms): 62 to 335 s each on 4 vCPUs (AMD EPYC, AMD EPYC 9755).", "single points in r²SCAN, then r²SCAN+rVV10, then PBEsol, with the search for lower states, in our DFT code, 8 runs (110 to 111 atoms): 130 to 348 s each on 8 vCPUs (AMD EPYC 9755, Intel Xeon).", "single points in HSE06, then DD-PBE0, with the search for lower states, in our DFT code, 2 runs (110 atoms): 15 to 20 s each on one H200.", "relaxations of the film with the guest taken out, in r²SCAN at the searches' cutoff, in our DFT code, 2 runs (110 atoms): 325 to 475 s each on 4 vCPUs (AMD EPYC 9755).", "single points in r²SCAN, with the search for lower states, in our DFT code, 2 runs (110 atoms): 233 to 286 s each on 8 vCPUs (AMD EPYC 9755).", "single points in HSE06, then DD-PBE0, with the search for lower states, in our DFT code, 6 runs (111 atoms): 16 to 41 s each on one H100.", "the free atom in r²SCAN, in our DFT code (1 atoms): 119 s on 8 vCPUs (AMD EPYC).", "the free atom in r²SCAN+rVV10, in our DFT code (1 atoms): 150 s on 8 vCPUs (AMD EPYC).", "the free atom in PBEsol, in our DFT code (1 atoms): 238 s on 8 vCPUs (AMD EPYC).", "the free atom in HSE06, in our DFT code (1 atoms): 66 s on 8 vCPUs (AMD EPYC).", "the free atom in DD-PBE0, in our DFT code (1 atoms): 339 s on 8 vCPUs (Intel Xeon).", "the guest's own crystal, relaxed in r²SCAN, in our DFT code (1 atoms): 37 s on 8 vCPUs (AMD EPYC).", "the guest's own crystal, relaxed in r²SCAN+rVV10, in our DFT code (1 atoms): 22 s on 8 vCPUs (AMD EPYC).", "the guest's own crystal, relaxed in PBEsol, in our DFT code (1 atoms): 11 s on 8 vCPUs (AMD EPYC)."]}